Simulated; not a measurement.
{"series": "Ions by the loss of Br from SiMe₄₋ₙBrₙ, in the gas", "what_changes": "the number of Me ligands that Br replaces, n", "about": "These values are gathered from the members' own records, and the series may have further members that aren't given here. A pair of members is compared in the methods that have both. The methods disagree on it if two put it in opposite orders, each by more than any stated margin, and it's otherwise too close to tell if one is within that margin. Signs are counted likewise. A percentage is null where the mean size is within the margin. Agreement between methods doesn't show that they're right.", "quantities": [{"quantity": "the threshold at 0 K of dissociative attachment, with the electron on what is lost, in eV", "methods_and_checks": ["A threshold is the least energy that an electron has to bring for the parts at rest, with no barrier or resonance calculated, and a negative one means that the step gives out energy. Single points in PySCF, in a triple-zeta basis with diffuse functions (quadruple zeta for CCSD(T)), on ωB97X-D3(BJ) structures, with a shared spin–orbit shift and, unless the value is vertical, zero-point energy. A member may never have been made. Each ion has the lowest form that any start reached. Other isomers weren't searched for, and may lie lower. Thresholds of attachment aren't checked against measurements."], "members": [{"member": "e⁻ + SiMe3Br → SiMe3 + Br⁻", "ωB97M-V": 1.12, "PBE0-D3(BJ)": 0.99, "r²SCAN-D4": 0.92, "B2GP-PLYP-D3(BJ)": 1.05, "CCSD(T)": 1.04}, {"member": "e⁻ + SiMe2Br2 → SiMe2Br + Br⁻", "ωB97M-V": 0.93, "PBE0-D3(BJ)": 0.81, "r²SCAN-D4": 0.74, "B2GP-PLYP-D3(BJ)": 0.87, "CCSD(T)": 0.87}, {"member": "e⁻ + SiMeBr3 → SiMeBr2 + Br⁻", "ωB97M-V": 0.73, "PBE0-D3(BJ)": 0.62, "r²SCAN-D4": 0.53, "B2GP-PLYP-D3(BJ)": 0.68, "CCSD(T)": 0.68}, {"member": "e⁻ + SiBr4 → SiBr3 + Br⁻", "ωB97M-V": 0.52, "PBE0-D3(BJ)": 0.42, "r²SCAN-D4": 0.32, "B2GP-PLYP-D3(BJ)": 0.48, "CCSD(T)": 0.48}], "agreement": {"margin": 0.05, "all methods": {"on_each_member's_sign": {"agree": 4, "disagree": 0}, "on_each_pair's_order": {"agree": 6, "disagree": 0}}, "PBE0-D3(BJ) against ωB97M-V": {"on_each_member's_sign": {"agree": 4, "disagree": 0}, "on_each_pair's_order": {"agree": 6, "disagree": 0}, "mean_difference": -0.115, "mean_absolute_difference_as_percent_of_the_mean_size": 13.9, "mean_absolute_difference_in_changes_between_members_as_percent_of_their_mean_size": 5.0}, "r²SCAN-D4 against ωB97M-V": {"on_each_member's_sign": {"agree": 4, "disagree": 0}, "on_each_pair's_order": {"agree": 6, "disagree": 0}, "mean_difference": -0.198, "mean_absolute_difference_as_percent_of_the_mean_size": 23.9, "mean_absolute_difference_in_changes_between_members_as_percent_of_their_mean_size": 1.5}, "B2GP-PLYP-D3(BJ) against ωB97M-V": {"on_each_member's_sign": {"agree": 4, "disagree": 0}, "on_each_pair's_order": {"agree": 6, "disagree": 0}, "mean_difference": -0.055, "mean_absolute_difference_as_percent_of_the_mean_size": 6.7, "mean_absolute_difference_in_changes_between_members_as_percent_of_their_mean_size": 5.0}, "CCSD(T) against ωB97M-V": {"on_each_member's_sign": {"agree": 4, "disagree": 0}, "on_each_pair's_order": {"agree": 6, "disagree": 0}, "mean_difference": -0.0575, "mean_absolute_difference_as_percent_of_the_mean_size": 7.0, "mean_absolute_difference_in_changes_between_members_as_percent_of_their_mean_size": 6.5}}}, {"quantity": "the threshold at 0 K of dissociative ionisation, in eV", "methods_and_checks": ["A threshold is the least energy that an electron has to bring for the parts at rest, with no barrier or resonance calculated, and a negative one means that the step gives out energy. Single points in PySCF, in a triple-zeta basis with diffuse functions (quadruple zeta for CCSD(T)), on ωB97X-D3(BJ) structures, with a shared spin–orbit shift and, unless the value is vertical, zero-point energy. A member may never have been made. Each ion has the lowest form that any start reached. Other isomers weren't searched for, and may lie lower. The check that follows covers only the members that are marked as within it. On 16 measured thresholds of dissociative ionisation (of halomethanes, three hydrides and three carbonyls), ωB97M-V is off by a mean of 0.25 eV (2.1%), which passes the limit of 3% that was set beforehand, as do its trends."], "members": [{"member": "e⁻ + SiMe3Br → SiMe3⁺ + Br + 2 e⁻", "ωB97M-V": 10.4, "PBE0-D3(BJ)": 10.49, "r²SCAN-D4": 10.54, "B2GP-PLYP-D3(BJ)": 10.45, "CCSD(T)": 10.56}, {"member": "e⁻ + SiMe2Br2 → SiMe2Br⁺ + Br + 2 e⁻", "ωB97M-V": 10.72, "PBE0-D3(BJ)": 10.8, "r²SCAN-D4": 10.84, "B2GP-PLYP-D3(BJ)": 10.75, "CCSD(T)": 10.84}, {"member": "e⁻ + SiMeBr3 → SiMeBr2⁺ + Br + 2 e⁻", "ωB97M-V": 11.0, "PBE0-D3(BJ)": 11.08, "r²SCAN-D4": 11.1, "B2GP-PLYP-D3(BJ)": 11.02, "CCSD(T)": 11.08}, {"member": "e⁻ + SiBr4 → SiBr3⁺ + Br + 2 e⁻", "ωB97M-V": 11.29, "PBE0-D3(BJ)": 11.36, "r²SCAN-D4": 11.36, "B2GP-PLYP-D3(BJ)": 11.28, "CCSD(T)": 11.32}], "agreement": {"margin": 0.05, "all methods": {"on_each_member's_sign": {"agree": 4, "disagree": 0}, "on_each_pair's_order": {"agree": 6, "disagree": 0}}, "PBE0-D3(BJ) against ωB97M-V": {"on_each_member's_sign": {"agree": 4, "disagree": 0}, "on_each_pair's_order": {"agree": 6, "disagree": 0}, "mean_difference": 0.08, "mean_absolute_difference_as_percent_of_the_mean_size": 0.7, "mean_absolute_difference_in_changes_between_members_as_percent_of_their_mean_size": 2.0}, "r²SCAN-D4 against ωB97M-V": {"on_each_member's_sign": {"agree": 4, "disagree": 0}, "on_each_pair's_order": {"agree": 6, "disagree": 0}, "mean_difference": 0.107, "mean_absolute_difference_as_percent_of_the_mean_size": 1.0, "mean_absolute_difference_in_changes_between_members_as_percent_of_their_mean_size": 7.8}, "B2GP-PLYP-D3(BJ) against ωB97M-V": {"on_each_member's_sign": {"agree": 4, "disagree": 0}, "on_each_pair's_order": {"agree": 6, "disagree": 0}, "mean_difference": 0.0225, "mean_absolute_difference_as_percent_of_the_mean_size": 0.3, "mean_absolute_difference_in_changes_between_members_as_percent_of_their_mean_size": 6.4}, "CCSD(T) against ωB97M-V": {"on_each_member's_sign": {"agree": 4, "disagree": 0}, "on_each_pair's_order": {"agree": 6, "disagree": 0}, "mean_difference": 0.0975, "mean_absolute_difference_as_percent_of_the_mean_size": 0.9, "mean_absolute_difference_in_changes_between_members_as_percent_of_their_mean_size": 14.6}}}, {"quantity": "the threshold at 0 K of dissociative attachment, with the electron on what remains, in eV", "methods_and_checks": ["A threshold is the least energy that an electron has to bring for the parts at rest, with no barrier or resonance calculated, and a negative one means that the step gives out energy. Single points in PySCF, in a triple-zeta basis with diffuse functions (quadruple zeta for CCSD(T)), on ωB97X-D3(BJ) structures, with a shared spin–orbit shift and, unless the value is vertical, zero-point energy. A member may never have been made. Each ion has the lowest form that any start reached. Other isomers weren't searched for, and may lie lower. Thresholds of attachment aren't checked against measurements."], "members": [{"member": "e⁻ + SiMe3Br → SiMe3⁻ + Br", "ωB97M-V": 3.43, "PBE0-D3(BJ)": 3.54, "r²SCAN-D4": 3.57, "B2GP-PLYP-D3(BJ)": 3.52, "CCSD(T)": 3.39}, {"member": "e⁻ + SiMe2Br2 → SiMe2Br⁻ + Br", "ωB97M-V": 2.43, "PBE0-D3(BJ)": 2.57, "r²SCAN-D4": 2.62, "B2GP-PLYP-D3(BJ)": 2.53, "CCSD(T)": 2.42}, {"member": "e⁻ + SiMeBr3 → SiMeBr2⁻ + Br", "ωB97M-V": 1.46, "PBE0-D3(BJ)": 1.62, "r²SCAN-D4": 1.68, "B2GP-PLYP-D3(BJ)": 1.58, "CCSD(T)": 1.5}, {"member": "e⁻ + SiBr4 → SiBr3⁻ + Br", "ωB97M-V": 0.54, "PBE0-D3(BJ)": 0.69, "r²SCAN-D4": 0.75, "B2GP-PLYP-D3(BJ)": 0.67, "CCSD(T)": 0.62}], "agreement": {"margin": 0.05, "all methods": {"on_each_member's_sign": {"agree": 4, "disagree": 0}, "on_each_pair's_order": {"agree": 6, "disagree": 0}}, "PBE0-D3(BJ) against ωB97M-V": {"on_each_member's_sign": {"agree": 4, "disagree": 0}, "on_each_pair's_order": {"agree": 6, "disagree": 0}, "mean_difference": 0.14, "mean_absolute_difference_as_percent_of_the_mean_size": 7.1, "mean_absolute_difference_in_changes_between_members_as_percent_of_their_mean_size": 1.7}, "r²SCAN-D4 against ωB97M-V": {"on_each_member's_sign": {"agree": 4, "disagree": 0}, "on_each_pair's_order": {"agree": 6, "disagree": 0}, "mean_difference": 0.19, "mean_absolute_difference_as_percent_of_the_mean_size": 9.7, "mean_absolute_difference_in_changes_between_members_as_percent_of_their_mean_size": 2.7}, "B2GP-PLYP-D3(BJ) against ωB97M-V": {"on_each_member's_sign": {"agree": 4, "disagree": 0}, "on_each_pair's_order": {"agree": 6, "disagree": 0}, "mean_difference": 0.11, "mean_absolute_difference_as_percent_of_the_mean_size": 5.6, "mean_absolute_difference_in_changes_between_members_as_percent_of_their_mean_size": 1.5}, "CCSD(T) against ωB97M-V": {"on_each_member's_sign": {"agree": 4, "disagree": 0}, "on_each_pair's_order": {"agree": 6, "disagree": 0}, "mean_difference": 0.0175, "mean_absolute_difference_as_percent_of_the_mean_size": 2.2, "mean_absolute_difference_in_changes_between_members_as_percent_of_their_mean_size": 4.3}}}]}